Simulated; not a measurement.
{"formula": "Fe4Rh5In", "space_group": "P4/mmm", "property": "Bader charges", "method": {"name": "r²SCAN, with Bader's analysis of the density", "program": "our DFT code", "known_error": "In our tests on over 100 crystals, our DFT code's and VASP's mean charges of an element differed by 0.01 e in the median, and by about 0.3 e at most, in perchlorates, where our DFT code's match a calculation with all the electrons."}, "notes": ["A Bader charge is not an oxidation state: in a salt it's usually smaller, and in an alloy it also counts how the atoms share the space.", "Our own script averages the atoms' charges, and gives any maximum of the density on a bond between two like atoms of a non-metal or metalloid to those atoms.", "Electrons between the atoms, as in an electride, count as an atom's unless the density has a maximum there.", "The remaining notes are on the crystal's structure and ground state.", "r²SCAN puts the magnetic metals Cr, Fe and Co too low in energy beside many of their compounds, so one that has been made can seem unstable, most of all where that element is among its competing phases.", "r²SCAN can give a metal moments that are too large, or that the real one lacks, and can choose the wrong order."], "caution": "The crystal's structure or ground state is in some doubt; see the notes after the results.", "structure": {"cell": {"a": 3.004, "c": 15.577}, "sites": [["Fe", "2g", 0, 0, 0.096], ["Fe", "2g", 0, 0, 0.2893], ["Rh", "1c", 0.5, 0.5, 0], ["Rh", "2h", 0.5, 0.5, 0.1913], ["Rh", "2h", 0.5, 0.5, 0.3801], ["In", "1b", 0, 0, 0.5]], "relaxed_in": "r²SCAN", "starting_structure": "a calculated one from the Alexandria database"}, "values": {"mean_charges_e": {"Fe": 0.69, "Rh": -0.67, "In": 0.56}, "mean_basin_volumes_Å3": {"Fe": 10.3, "Rh": 16.8, "In": 15.5}}, "ground_state": {"method": "r²SCAN", "program": "our DFT code", "energy_above_hull_meV_per_atom": 3, "magnetic_order": "antiferromagnetic"}, "notes_on_the_results": {"notes": ["The remaining notes are on the crystal's structure and ground state.", "The ground state leaves out spin–orbit coupling, which is strong on Rh, and can change or remove the moments, and with them the order and any gap."]}, "run_times": {"this_property": ["Our DFT code, r²SCAN single point with Bader charges (20 atoms, 338 k-points, spin-polarised): 48 s on 16 vCPUs (AMD EPYC)."]}}